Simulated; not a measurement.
{"formula": "C18H12N2O6", "space_group": "P-1", "property": "electric field gradients and quadrupole couplings", "method": {"name": "r²SCAN+rVV10", "program": "dft", "known_error": "In our tests on 74 crystals, 83 quadrupole couplings of various elements lay typically 10% from the measured ones, and within 25% four times in five, though small ones can be far off."}, "notes": ["The gradients are for atoms at rest. Vzz is the tensor's principal value of largest size. A coupling is the size of eQVzz/h, for the isotope's tabulated quadrupole moment Q (Stone, IAEA, INDC(NDS)-0833, 2021). A site's number counts its element's sites in the structure's order.", "Our tests had no ²H, and no ¹⁴N in a molecule. Where water or a CH₃, NH₃ or NH₄ group turns, a measured coupling is an average, and can be far smaller.", "The remaining notes are on the crystal's structure and ground state.", "In a crystal of molecules, the gap in r²SCAN+rVV10 was typically 35 to 45% narrower than by G₀W₀ in our tests."], "caution": "Some of these results are doubtful; see the notes after them.", "structure": {"cell": {"a": 6.996, "b": 10.161, "c": 11.537, "alpha": 92.72, "beta": 103.68, "gamma": 110.38}, "sites": [["C", "2i", 0.0157, 0.4998, 0.1228], ["C", "2i", 0.0654, 0.4089, 0.9389], ["C", "2i", 0.0482, 0.0935, 0.6049], ["C", "2i", 0.0797, 0.4096, 0.0609], ["C", "2i", 0.1507, 0.9491, 0.4764], ["C", "2i", 0.1955, 0.042, 0.5798], ["C", "2i", 0.2824, 0.9829, 0.0811], ["C", "2i", 0.2979, 0.2443, 0.2979], ["C", "2i", 0.3003, 0.3482, 0.2226], ["C", "2i", 0.3134, 0.8842, 0.7576], ["C", "2i", 0.3478, 0.9173, 0.1762], ["C", "2i", 0.3782, 0.4877, 0.6426], ["C", "2i", 0.3813, 0.592, 0.5683], ["C", "2i", 0.3803, 0.8179, 0.852], ["C", "2i", 0.42, 0.1151, 0.068], ["C", "2i", 0.45, 0.0174, 0.7447], ["C", "2i", 0.4587, 0.274, 0.4025], ["C", "2i", 0.4622, 0.4824, 0.2516], ["H", "2i", 0.0273, 0.4984, 0.218], ["H", "2i", 0.1196, 0.3388, 0.8934], ["H", "2i", 0.0889, 0.1641, 0.6877], ["H", "2i", 0.1284, 0.9329, 0.0174], ["H", "2i", 0.1584, 0.8327, 0.6948], ["H", "2i", 0.1704, 0.1412, 0.2722], ["H", "2i", 0.2686, 0.9097, 0.4597], ["H", "2i", 0.248, 0.8139, 0.1897], ["H", "2i", 0.2494, 0.3855, 0.6173], ["H", "2i", 0.2798, 0.7147, 0.865], ["H", "2i", 0.4613, 0.1963, 0.463], ["H", "2i", 0.4646, 0.561, 0.1912], ["O", "2i", 0.0945, 0.4361, 0.4226], ["O", "2i", 0.1428, 0.3081, 0.1178], ["O", "2i", 0.1829, 0.1212, 0.8941], ["O", "2i", 0.2021, 0.6588, 0.4019], ["O", "2i", 0.3989, 0.0933, 0.657], ["O", "2i", 0.4768, 0.3028, 0.9599], ["N", "2i", 0.2155, 0.5604, 0.4574], ["N", "2i", 0.3562, 0.1841, 0.968]], "relaxed_in": "r²SCAN+rVV10", "starting_structure": "a measured one from the Crystallography Open Database"}, "values": {"sites": {"C1": {"Vzz_1e21_V_per_m2": 2.61, "asymmetry": 0.19}, "C2": {"Vzz_1e21_V_per_m2": 2.57, "asymmetry": 0.13}, "C3": {"Vzz_1e21_V_per_m2": 2.75, "asymmetry": 0.13}, "C4": {"Vzz_1e21_V_per_m2": -3.63, "asymmetry": 0.76}, "C5": {"Vzz_1e21_V_per_m2": 2.65, "asymmetry": 0.09}, "C6": {"Vzz_1e21_V_per_m2": -3.51, "asymmetry": 0.74}, "C7": {"Vzz_1e21_V_per_m2": 3.52, "asymmetry": 0.25}, "C8": {"Vzz_1e21_V_per_m2": 2.24, "asymmetry": 0.24}, "C9": {"Vzz_1e21_V_per_m2": -3.94, "asymmetry": 0.1}, "C10": {"Vzz_1e21_V_per_m2": 2.1, "asymmetry": 0.34}, "C11": {"Vzz_1e21_V_per_m2": 2.24, "asymmetry": 0.3}, "C12": {"Vzz_1e21_V_per_m2": 3.32, "asymmetry": 0.21}, "C13": {"Vzz_1e21_V_per_m2": -2.7, "asymmetry": 0.97}, "C14": {"Vzz_1e21_V_per_m2": 3.49, "asymmetry": 0.23}, "C15": {"Vzz_1e21_V_per_m2": 2.7, "asymmetry": 0.96}, "C16": {"Vzz_1e21_V_per_m2": -4.05, "asymmetry": 0.03}, "C17": {"Vzz_1e21_V_per_m2": 3.25, "asymmetry": 0.21}, "C18": {"Vzz_1e21_V_per_m2": 2.44, "asymmetry": 0.35}, "H1": {"Vzz_1e21_V_per_m2": 2.77, "asymmetry": 0.07, "isotope": "2H", "quadrupole_coupling_size_MHz": 0.191, "highest_NQR_line_MHz": 0.147}, "H2": {"Vzz_1e21_V_per_m2": 2.83, "asymmetry": 0.07, "isotope": "2H", "quadrupole_coupling_size_MHz": 0.195, "highest_NQR_line_MHz": 0.15}, "H3": {"Vzz_1e21_V_per_m2": 2.84, "asymmetry": 0.06, "isotope": "2H", "quadrupole_coupling_size_MHz": 0.196, "highest_NQR_line_MHz": 0.15}, "H4": {"Vzz_1e21_V_per_m2": 2.85, "asymmetry": 0.04, "isotope": "2H", "quadrupole_coupling_size_MHz": 0.197, "highest_NQR_line_MHz": 0.15}, "H5": {"Vzz_1e21_V_per_m2": 2.86, "asymmetry": 0.08, "isotope": "2H", "quadrupole_coupling_size_MHz": 0.197, "highest_NQR_line_MHz": 0.152}, "H6": {"Vzz_1e21_V_per_m2": 2.85, "asymmetry": 0.06, "isotope": "2H", "quadrupole_coupling_size_MHz": 0.197, "highest_NQR_line_MHz": 0.151}, "H7": {"Vzz_1e21_V_per_m2": 2.84, "asymmetry": 0.07, "isotope": "2H", "quadrupole_coupling_size_MHz": 0.196, "highest_NQR_line_MHz": 0.151}, "H8": {"Vzz_1e21_V_per_m2": 2.87, "asymmetry": 0.07, "isotope": "2H", "quadrupole_coupling_size_MHz": 0.198, "highest_NQR_line_MHz": 0.152}, "H9": {"Vzz_1e21_V_per_m2": 2.86, "asymmetry": 0.05, "isotope": "2H", "quadrupole_coupling_size_MHz": 0.198, "highest_NQR_line_MHz": 0.151}, "H10": {"Vzz_1e21_V_per_m2": 2.85, "asymmetry": 0.04, "isotope": "2H", "quadrupole_coupling_size_MHz": 0.197, "highest_NQR_line_MHz": 0.15}, "H11": {"Vzz_1e21_V_per_m2": 2.91, "asymmetry": 0.03, "isotope": "2H", "quadrupole_coupling_size_MHz": 0.201, "highest_NQR_line_MHz": 0.152}, "H12": {"Vzz_1e21_V_per_m2": 2.76, "asymmetry": 0.08, "isotope": "2H", "quadrupole_coupling_size_MHz": 0.191, "highest_NQR_line_MHz": 0.147}, "O1": {"Vzz_1e21_V_per_m2": -21.8, "asymmetry": 0.74, "isotope": "17O", "quadrupole_coupling_size_MHz": 13.5, "highest_NQR_line_MHz": 3.72}, "O2": {"Vzz_1e21_V_per_m2": 17.3, "asymmetry": 0.67, "isotope": "17O", "quadrupole_coupling_size_MHz": 10.7, "highest_NQR_line_MHz": 2.99}, "O3": {"Vzz_1e21_V_per_m2": -21.5, "asymmetry": 0.76, "isotope": "17O", "quadrupole_coupling_size_MHz": 13.3, "highest_NQR_line_MHz": 3.67}, "O4": {"Vzz_1e21_V_per_m2": -21.8, "asymmetry": 0.73, "isotope": "17O", "quadrupole_coupling_size_MHz": 13.5, "highest_NQR_line_MHz": 3.73}, "O5": {"Vzz_1e21_V_per_m2": 17.3, "asymmetry": 0.69, "isotope": "17O", "quadrupole_coupling_size_MHz": 10.7, "highest_NQR_line_MHz": 2.98}, "O6": {"Vzz_1e21_V_per_m2": -22.0, "asymmetry": 0.7, "isotope": "17O", "quadrupole_coupling_size_MHz": 13.6, "highest_NQR_line_MHz": 3.79}, "N1": {"Vzz_1e21_V_per_m2": -2.42, "asymmetry": 0.2, "Vzz_axis": "at 62° to its shortest bond (to O)", "isotope": "14N", "quadrupole_coupling_size_MHz": 1.2, "highest_NQR_line_MHz": 0.958}, "N2": {"Vzz_1e21_V_per_m2": -2.46, "asymmetry": 0.17, "Vzz_axis": "at 61° to its shortest bond (to O)", "isotope": "14N", "quadrupole_coupling_size_MHz": 1.22, "highest_NQR_line_MHz": 0.966}}}, "ground_state": {"method": "r²SCAN+rVV10", "program": "dft", "energy_above_hull_meV_per_atom": 423, "magnetic_order": "none"}, "notes_on_the_results": {"notes": ["By Löwdin's projections, N1's p orbital along the axis of Vzz holds 1.13 electrons, and the two across it 1.06 each on average; N2's p orbital along the axis of Vzz holds 1.13 electrons, and the two across it 1.06 each on average. These counts move charge from anions to cations, so they compare only between sites with like neighbours, and to about 0.03 electron. In our tests an imbalance of under 0.2 electron followed the gradient poorly.", "Where the asymmetry is near 1, Vzz's sign and axis say little.", "The remaining notes are on the crystal's structure and ground state.", "Its volume ends 7% smaller than in the measured structure from which it began. The calculation leaves out thermal and zero-point expansion."]}, "run_times": {"this_property": ["r²SCAN+rVV10 single point with electric field gradients (76 atoms, 60 k-points): 30 s on 16 vCPUs (AMD EPYC).", "r²SCAN+rVV10 single point (76 atoms, 60 k-points): 49 s on 16 vCPUs (AMD EPYC).", "Together these used 21 vCPU-minutes."]}}